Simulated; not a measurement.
{"formula": "CsRh5Se8", "space_group": "C2/m", "property": "electric field gradients and quadrupole couplings", "method": {"name": "r²SCAN", "program": "dft", "known_error": "In our tests on 74 crystals, 83 quadrupole couplings of various elements lay typically 10% from the measured ones, and within 25% four times in five, though small ones can be far off."}, "notes": ["The gradients are for atoms at rest. Vzz is the tensor's principal value of largest size. A coupling is the size of eQVzz/h, for the isotope's tabulated quadrupole moment Q (Stone, IAEA, INDC(NDS)-0833, 2021). A site's number counts its element's sites in the structure's order."], "caution": "Some of these results are doubtful; see the notes after them.", "structure": {"cell": {"a": 19.11, "b": 3.706, "c": 8.958, "beta": 105.13}, "sites": [["Cs", "2a", 0, 0, 0], ["Rh", "2d", 0, 0.5, 0.5], ["Rh", "4i", 0.1603, 0, 0.4777], ["Rh", "4i", 0.2031, 0, 0.8276], ["Se", "4i", 0.0759, 0, 0.6407], ["Se", "4i", 0.2619, 0, 0.3452], ["Se", "4i", 0.3231, 0, 0.0131], ["Se", "4i", 0.411, 0, 0.6629]], "relaxed_in": "r²SCAN", "starting_structure": "a calculated one from the Alexandria database"}, "values": {"sites": {"Cs": {"Vzz_1e21_V_per_m2": 8.13, "asymmetry": 0.93, "Vzz_axis": "along b (towards a neighbouring Cs)", "isotope": "133Cs", "quadrupole_coupling_size_MHz": 0.674, "highest_NQR_line_MHz": 0.131}, "Rh1": {"Vzz_1e21_V_per_m2": -5.7, "asymmetry": 0.65}, "Rh2": {"Vzz_1e21_V_per_m2": -2.34, "asymmetry": 0.35}, "Rh3": {"Vzz_1e21_V_per_m2": -2.65, "asymmetry": 0.67}, "Se1": {"Vzz_1e21_V_per_m2": 5.41, "asymmetry": 0.11}, "Se2": {"Vzz_1e21_V_per_m2": -6.77, "asymmetry": 0.11}, "Se3": {"Vzz_1e21_V_per_m2": -9.31, "asymmetry": 0.39}, "Se4": {"Vzz_1e21_V_per_m2": -9.87, "asymmetry": 0.98}}}, "ground_state": {"method": "r²SCAN", "program": "dft", "energy_above_hull_meV_per_atom": 0, "magnetic_order": "none"}, "notes_on_the_results": {"notes": ["Where the asymmetry is near 1, Vzz's sign and axis say little.", "The remaining notes are on the crystal's structure and ground state.", "In r²SCAN, a gap as narrow as this crystal's is often half the real one, or less."]}, "run_times": {"this_property": ["r²SCAN single point with electric field gradients (14 atoms, 144 k-points): 15 s on 16 vCPUs (Intel Xeon)."]}}